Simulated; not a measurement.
{"formula": "Sr5Au2In", "space_group": "I4/mcm", "property": "Mössbauer parameters", "of": {"nucleus": "197Au"}, "method": {"name": "r²SCAN", "program": "dft", "known_error": "Those of linear gold(I) were 11 to 38% too small, and those of square-planar gold(III) up to 1.9 mm/s off, most of all where the measured one is near zero."}, "notes": ["Spin–orbit coupling is left out, which can move the gradients at and beside Au and In. In our tests it moved some heavy elements' by next to nothing, and Bi's in Bi₂Se₃ by over half.", "The line was fitted to shifts from −1.47 to +2.45 mm/s, so one outside that range may be further off."], "values": {"sites": {"Au": {"isomer_shift_mm_per_s": null, "quadrupole_splitting_mm_per_s": -1.54, "Vzz_1e21_V_per_m2": -13.5, "asymmetry": 0.7, "Vzz_axis": "at right angles to c (towards a neighbouring Au)"}}}, "structure": {"cell": {"a": 8.507, "c": 15.589}, "sites": [["Sr", "4c", 0, 0, 0], ["Sr", "16l", 0.1701, 0.6701, 0.1391], ["Au", "8h", 0.376, 0.876, 0], ["In", "4a", 0, 0, 0.25]], "relaxed_in": "r²SCAN", "starting_structure": "a calculated one from the Alexandria database"}, "ground_state": {"method": "r²SCAN", "program": "dft", "energy_above_hull_meV_per_atom": 0, "magnetic_order": "none"}, "notes_on_the_results": {"notes": ["The parameters are for atoms at rest. Velocities are for the γ ray of 77.3 keV. The splitting has the sign of eQVzz, for the ground level's tabulated quadrupole moment Q of +547 mb (Stone, IAEA, INDC(NDS)-0833, 2021).", "At Au the isomer shift comes out as +6.71 mm/s.", "By Löwdin's projections in the DFT code, Au's d orbitals hold 9.70 electrons, and dxy + dx²−y² − (dxz + dyz)/2 − dz² is 0.00, with z along the axis of Vzz. These counts move charge from anions to cations, so they compare only between sites with like neighbours, and to about 0.03 electron. A positive imbalance makes Vzz more positive, but uneven p orbitals, which aren't counted, often outweigh it.", "The isomer shift is against a source in Pt, from the density at the nucleus by a straight line that is fitted to the measured shifts of 12 sites. It misses those by nearly a fifth of their range, so the shift isn't given as a value."]}, "run_times": {"this_property": ["r²SCAN single point with electric field gradients (16 atoms, 392 k-points): 88 s on 4 vCPUs (Intel Xeon).", "r²SCAN single point with electric field gradients on a coarser k-mesh as a check (16 atoms, 200 k-points): 66 s on 4 vCPUs (Intel Xeon).", "r²SCAN single point (16 atoms, 200 k-points): 20 s on 16 vCPUs (AMD EPYC).", "Together these used 16 vCPU-minutes."]}}